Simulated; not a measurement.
{"formula": "Rh4PdPt2", "space_group": "R-3m", "property": "magnetic ground state among collinear orders", "method": {"name": "r²SCAN", "program": "dft", "known_error": "On metals with no moment on V to Ni or in an f shell in our tests, it told rightly whether a magnet has a net moment or is an antiferromagnet in 4 of 7, gave moments to 7 of 18 that have no magnetic order, and made weak magnets' moments several times too large. Its competing phases and elements may have used any of our builds. Put on one zero, their energies agreed within 0.13 meV per atom in nine of ten, but about one magnetic run in fifty ended in another state."}, "notes": ["The moments are spins alone, and a site's is that within a sphere whose radius is about 0.4 of its atom's shortest bond.", "A label such as Rh1 counts that element's sites, in the structure's order.", "The values with spin–orbit coupling rest on a further run, with no atom moved and the spins started along c. All the others leave it out.", "The magnetic orders were compared without spin–orbit coupling, which is strong on Rh, and can change which is lowest."], "caution": "Some of these results are doubtful; see the notes after them.", "structure": {"cell": {"a": 2.728, "c": 46.787}, "sites": [["Rh", "6c", 0, 0, 0.1439], ["Rh", "6c", 0, 0, 0.2857], ["Pd", "3a", 0, 0, 0], ["Pt", "6c", 0, 0, 0.429]], "relaxed_in": "r²SCAN", "starting_structure": "a calculated one from the Alexandria database"}, "values": {"magnetic_order": "ferromagnetic", "kind_of_order_is_decided_in_this_method": false, "net_moment_μB_per_formula_unit": 1.07, "magnetisation_T": 0.12, "site_moments_μB": {"Rh1": -0.12, "Rh2": 0.43, "Pd": 0.29, "Pt": 0.1}, "spin_polarisation_at_fermi_level_percent": -9, "with_spin_orbit": {"sizes_of_spin_moments_μB": {"Rh": {"from": 0.07, "to": 0.32}, "Pd": 0.25}, "net_spin_moment_μB_per_formula_unit": 0.87}, "without_it_on_the_same_k_points": {"sizes_of_spin_moments_μB": {"Rh": {"from": 0.07, "to": 0.41}, "Pd": 0.3}, "net_spin_moment_μB_per_formula_unit": 1.18}, "list_of_orders": [{"order": "parallel spins (0.6 μB on Rh)", "energy_meV_per_magnetic_atom": 0}, {"order": "spins opposed in all of the Rh2–Rh2 pairs at 11.26 Å (0.2 μB on Rh)", "energy_meV_per_magnetic_atom": 2.5}, {"order": "no moments", "energy_meV_per_magnetic_atom": 3.9}]}, "ground_state": {"method": "r²SCAN", "program": "dft", "energy_above_hull_meV_per_atom": 50}, "notes_on_the_results": {"notes": ["By their coarse meshes of k-points, the list's energies can be several meV off.", "The polarisation is averaged over about 0.1 eV, and is negative since it favours the minority spin.", "The magnetic order is undecided, since the lowest states are too close to rank with confidence. One of them has opposed spins and no net moment, and the values are for another. DFT often gives a metal weak moments that the real one lacks, so this one's may not be real.", "This is the lowest state found from 12 collinear starts. The list's distances and energies, per magnetic atom, are from rougher runs with fewer k-points, on the structure relaxed from parallel spins. With the two compared states relaxed and with the full k-points, the best other state lies 1.1 meV per magnetic atom higher. The atoms that count as magnetic here are half of the Rh and all of the Pd."]}}